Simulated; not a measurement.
{"material": "amorphous Al₅₄La₃₉Ta₇ oxide", "family": "amorphous high-κ oxides", "design": {"base": "Al", "second": "Ta", "second_percent": 7, "third": "La", "third_percent": 39, "fourth": null, "fourth_percent": 0, "nitrogen": 0}, "nominal_atomic_percent": {"Al": 21.01, "La": 15.18, "O": 61.09, "Ta": 2.72}, "method": "One cell of this glass, which learned potentials quenched from the melt and DFT then relaxed. One cell's values scatter about the glass's. Springs kept the hot anions from pairing. So fast a quench leaves more disorder than a real glass has, and the composition may really crystallise or unmix. VASP then calculated the cells in r²SCAN+rVV10 at one k-point, without spin. A cell counts as relaxed if no force is over 0.15 eV/Å. A learned potential proposes how the ions follow a strain or a field, and directions in which it slides are pinned. That can leave one cell's modulus a fifth too high. The moduli are Voigt's averages, an upper bound. Neighbours are counted within 1.32 times the cation's usual distance to its three nearest anions, and their means are over the cations. The mean bond length averages each kind of bond's median. The formation energy is from the elements' crystals and molecules, whose runs had their own cutoff and k-meshes, with no correction. The electrons' responses are plain r²SCAN's. The spectrum is of independent electrons on a finer mesh, with the empty bands raised by HSE06's shift. Tauc's line is fitted where α is 30,000 to 200,000 per cm, and no gap is given where it ends well below the cells' lowest transitions. The index is at 633 nm, from ε∞ in a finite field, with that spectrum's dispersion.", "check_against_measurements": {"summary": "Against measurements on dense films and bulk glasses of oxides and oxynitrides, this method's mean error, and its root-mean-square error in a change, were: density 1% low and 5% (45 cases); Young's modulus 18% low and 21% (29 cases); index 1% high and 3% (34 cases); dielectric constant κ 3% low and 37% (76 cases); Tauc gap 13% low and 23% (31 cases, and 1 with no value). Over amorphous materials of all sorts, they were 1% high and 2% for 50 bond lengths, and 1% high and 13% for 53 coordination numbers. No formation energy or thermal conductivity was compared.", "properties": {"density": {"bar": "met", "least_change_taken_as_resolved": "12%"}, "Young's modulus": {"bar": "missed, with an error in a change of 21% (23% among films), against a bar of 11% and 64% for predicting no change", "least_change_taken_as_resolved": "26%"}, "refractive index": {"bar": "missed, with an error in a change of 4.1% among films, against a bar of 3.5% and 19% for predicting no change", "least_change_taken_as_resolved": "7%"}, "dielectric constant κ": {"bar": "missed, with an error in a change of 37% (45% among films), against a bar of 15% and 90% for predicting no change", "least_change_taken_as_resolved": "57%"}, "Tauc gap": {"bar": "missed, with an error in a change of 23%, against a bar of 9% and 39% for predicting no change", "least_change_taken_as_resolved": "26%"}, "mean bond length": {"bar": "missed, with an error in a change of 2.7% among films, against a bar of 2% and 22% for predicting no change", "least_change_taken_as_resolved": "4%"}, "mean coordination number": {"bar": "missed, with an error in a change of 13% (15% among films), against a bar of 10% and 69% for predicting no change", "least_change_taken_as_resolved": "17%"}}}, "known_limit": "In the comparison with measurements, five of nine films with much La or Zr had a calculated κ of 1.6 to 1.8 times the measured one, though two of LaLuO₃ had a third too little. So a rise in κ that comes from adding either may not be real.", "atoms_in_the_cell": {"Al": 20, "La": 15, "O": 60, "Ta": 3}, "density_g_per_cm3": 4.988, "youngs_modulus_gpa": 92.748, "mean_coordination": 5.368, "mean_bond_length_angstrom": 2.159, "formation_energy_ev_per_atom": -3.44, "bulk_modulus_gpa": 94.631, "shear_modulus_gpa": 34.694, "failures": [], "structure_from_the_learned_potential": {"cubic_cell_side_angstrom": 11.116, "positions_angstrom": {"Al": [[5.821, 3.134, 5.044], [9.877, 10.288, 10.128], [7.537, 4.429, 0.745], [6.067, 8.597, 5.735], [3.564, 4.46, 4.008], [1.841, 4.444, 1.181], [2.512, 2.676, 5.71], [6.433, 5.528, 9.173], [10.606, 3.214, 5.459], [3.992, 7.497, 8.101], [6.568, 3.283, 7.571], [2.335, 7.249, 3.461], [0.53, 6.784, 10.98], [6.015, 8.813, 2.786], [10.484, 7.832, 8.501], [3.102, 9.637, 1.811], [10.639, 0.802, 4.327], [1.922, 10.104, 4.7], [5.471, 6.269, 3.912], [8.424, 10.511, 2.114]], "La": [[8.329, 7.618, 0.757], [8.498, 5.692, 5.973], [8.014, 0.703, 7.027], [1.18, 6.24, 6.161], [4.802, 0.568, 3.706], [4.455, 7.022, 0.277], [4.293, 0.292, 7.513], [7.024, 8.639, 8.703], [1.348, 1.146, 1.158], [9.724, 4.077, 9.289], [2.934, 4.003, 9.078], [8.454, 2.424, 2.69], [9.533, 8.912, 4.899], [0.597, 1.053, 7.981], [5.659, 0.01, 11.115]], "O": [[8.458, 5.154, 2.094], [0.886, 2.097, 5.337], [4.363, 4.797, 10.945], [10.583, 4.471, 6.667], [10.883, 1.515, 2.737], [6.486, 7.006, 5.131], [7.579, 9.325, 6.341], [0.214, 4.161, 1.723], [4.866, 9.815, 1.906], [7.024, 5.75, 10.846], [5.337, 6.875, 9.05], [7.88, 5.916, 8.252], [2.838, 2.331, 7.378], [8.126, 2.752, 8.126], [2.86, 6.237, 7.709], [4.008, 2.678, 4.725], [9.477, 0.092, 8.659], [6.851, 4.14, 6.065], [2.28, 4.378, 5.278], [10.441, 6.663, 1.154], [4.9, 8.609, 7.05], [2.362, 3.05, 0.192], [5.834, 1.921, 6.683], [9.303, 8.632, 9.573], [9.887, 4.088, 4.102], [4.724, 2.106, 10.351], [10.909, 6.373, 9.415], [1.939, 5.802, 0.091], [6.278, 10.817, 8.769], [10.129, 7.484, 6.81], [4.019, 1.491, 1.762], [0.256, 10.528, 5.139], [0.989, 6.12, 3.423], [9.582, 1.746, 5.498], [0.378, 11.028, 10.367], [5.399, 4.541, 3.975], [6.687, 1.957, 4.099], [9.194, 10.954, 3.636], [5.528, 4.166, 8.596], [2.86, 10.415, 0.275], [3.156, 11.056, 5.51], [6.42, 8.725, 10.958], [3.69, 6.33, 4.125], [2.872, 7.938, 1.972], [2.465, 11.103, 8.767], [3.366, 8.473, 9.455], [2.257, 10.589, 2.993], [0.913, 8.466, 11.036], [3.181, 4.201, 2.306], [6.239, 3.431, 1.406], [7.192, 0.551, 1.708], [8.7, 3.318, 0.117], [9.6, 6.821, 4.031], [5.782, 7.113, 2.391], [0.597, 2.98, 9.055], [1.844, 8.336, 4.761], [7.762, 8.959, 2.653], [0.699, 9.006, 8.385], [9.224, 10.089, 0.635], [5.556, 9.47, 4.344]], "Ta": [[10.355, 5.485, 2.756], [1.841, 9.592, 9.839], [4.457, 3.111, 0.786]]}}, "structure_relaxed_by_dft": {"cubic_cell_side_angstrom": 11.116, "positions_angstrom": {"Al": [[5.827, 3.134, 5.038], [9.871, 10.275, 10.131], [7.542, 4.432, 0.752], [6.054, 8.602, 5.736], [3.573, 4.462, 4.005], [1.858, 4.453, 1.186], [2.519, 2.665, 5.697], [6.422, 5.531, 9.178], [10.616, 3.219, 5.456], [3.987, 7.503, 8.114], [6.566, 3.29, 7.565], [2.339, 7.254, 3.454], [0.534, 6.786, 10.98], [6.006, 8.817, 2.783], [10.479, 7.821, 8.51], [3.097, 9.657, 1.812], [10.648, 0.802, 4.347], [1.932, 10.108, 4.708], [5.474, 6.274, 3.918], [8.439, 10.506, 2.132]], "La": [[8.31, 7.613, 0.78], [8.509, 5.691, 5.975], [7.99, 0.707, 7.032], [1.186, 6.254, 6.153], [4.811, 0.573, 3.696], [4.437, 7.022, 0.281], [4.289, 0.293, 7.526], [7.027, 8.639, 8.698], [1.322, 1.168, 1.151], [9.728, 4.08, 9.291], [2.938, 3.994, 9.053], [8.454, 2.422, 2.675], [9.538, 8.919, 4.926], [0.581, 1.022, 7.943], [5.685, 0.022, 11.113]], "O": [[8.453, 5.144, 2.11], [0.892, 2.09, 5.315], [4.378, 4.801, 10.924], [10.587, 4.484, 6.66], [10.873, 1.505, 2.746], [6.49, 7.009, 5.144], [7.562, 9.352, 6.338], [0.242, 4.146, 1.746], [4.862, 9.818, 1.894], [7.039, 5.746, 10.841], [5.336, 6.886, 9.059], [7.869, 5.923, 8.246], [2.837, 2.326, 7.372], [8.113, 2.756, 8.149], [2.857, 6.233, 7.72], [4.015, 2.678, 4.714], [9.478, 0.045, 8.63], [6.875, 4.126, 6.053], [2.29, 4.373, 5.281], [10.429, 6.628, 1.132], [4.895, 8.62, 7.064], [2.373, 3.065, 0.186], [5.828, 1.922, 6.675], [9.299, 8.61, 9.592], [9.88, 4.084, 4.102], [4.72, 2.095, 10.327], [10.923, 6.361, 9.412], [1.953, 5.82, 0.107], [6.281, 10.822, 8.775], [10.116, 7.478, 6.818], [4.027, 1.493, 1.756], [0.267, 10.53, 5.166], [0.999, 6.122, 3.418], [9.604, 1.739, 5.535], [0.366, 11.031, 10.356], [5.406, 4.548, 3.987], [6.694, 1.95, 4.098], [9.205, 10.947, 3.658], [5.512, 4.185, 8.568], [2.837, 10.429, 0.278], [3.166, 11.068, 5.514], [6.428, 8.732, 10.957], [3.691, 6.333, 4.118], [2.868, 7.955, 1.967], [2.45, 11.092, 8.753], [3.35, 8.458, 9.478], [2.253, 10.601, 3.006], [0.879, 8.475, 11.049], [3.215, 4.213, 2.292], [6.241, 3.432, 1.396], [7.204, 0.545, 1.718], [8.717, 3.325, 0.132], [9.624, 6.841, 4.016], [5.782, 7.116, 2.391], [0.573, 2.954, 9.034], [1.852, 8.34, 4.762], [7.751, 8.968, 2.658], [0.689, 8.999, 8.388], [9.227, 10.089, 0.643], [5.531, 9.463, 4.34]], "Ta": [[10.362, 5.478, 2.753], [1.827, 9.594, 9.852], [4.457, 3.109, 0.769]]}}, "run_times": ["melt and quench on the learned potential PET-MAD-S 1.6 (with VASP's single points, to correct its pressure), 6 runs (97 to 103 atoms): 3,171 to 7,153 s each on 4 vCPUs (AMD EPYC, Intel Xeon).", "r²SCAN+rVV10 relaxation in VASP, 6 runs (97 to 103 atoms): 354 to 3,062 s each on 16 vCPUs (AMD EPYC, Intel Xeon).", "r²SCAN response to a field in VASP, 4 runs (97 to 103 atoms): 1,240 to 1,854 s each on 16 vCPUs (AMD EPYC).", "r²SCAN+rVV10 force constants in VASP, 4 runs (97 to 103 atoms): 521 to 992 s each on 16 vCPUs (AMD EPYC).", "r²SCAN+rVV10 elastic constants in VASP, 6 runs (97 to 103 atoms): 933 to 2,946 s each on 16 vCPUs (AMD EPYC).", "HSE06 levels in VASP, 4 runs (97 to 103 atoms): 162 to 465 s each on 16 vCPUs (AMD EPYC, Intel Xeon).", "r²SCAN optical spectrum in VASP, 4 runs (97 to 103 atoms): 540 to 735 s each on 16 vCPUs (AMD EPYC, Intel Xeon)."]}